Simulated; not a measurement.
{"formula": "Zn(VO)2(PO4)2", "space_group": "Fdd2", "property": "spontaneous polarisation and its reversal", "method": {"name": "r²SCAN+U (U = 1 eV on V), by the Berry phase along a path from a relaxed non-polar structure, at 0 K", "program": "The DFT code, with our own scripts for that structure, the path, the branch and the barrier", "known_error": "In our tests on 22 ferroelectric phases, the polarisation at 0 K was typically 28% from the one measured at finite temperature and usually too high, by half or more in all five with barriers under 5 meV per atom. At worst it was 6.6 times the measured one in SrBi₂Ta₂O₉ and 3.5 times in Sn₂P₂S₆, or 1.9 and 2.3 times other published values, which we took up only after seeing those misses. No measurement tests the barrier or the field."}, "notes": ["The polarisation is the change from the reference, a non-polar structure halfway to the reversed crystal, on the one branch that the Berry phase follows over 6 points of a path from there to the crystal, which are interpolated and not relaxed. It is the charge that this route carries, and one that moves other atoms, or turns whole molecules, can give another size or the opposite sign.", "The reference is the top of the path. Another route could be easier.", "References were sought only in the crystal's primitive cell. An antipolar order that needs a larger cell wasn't tried, and could lie far lower, even below the crystal.", "The remaining notes are on the crystal's structure and ground state.", "r²SCAN+U can choose the wrong magnetic order, or give one to a crystal that really has none.", "A U can give moments to a compound with one d electron that really has none, as it does the metal SrVO₃, and VO₂, whose ions really pair."], "caution": "Some of these results are doubtful; see the notes after them.", "structure": {"cell": {"a": 11.126, "b": 15.916, "c": 7.129}, "sites": [["Zn", "8a", 0, 0, 0], ["V", "16b", 0.1091, 0.115, 0.6254], ["P", "16b", 0.0056, 0.2927, 0.5087], ["O", "16b", 0.0091, 0.4185, 1.0098], ["O", "16b", 0.0082, 0.1401, 0.8566], ["O", "16b", 0.0194, 0.339, 0.6935], ["O", "16b", 0.1136, 0.2339, 0.4686], ["O", "16b", 0.1103, 0.2625, 0.0299]], "relaxed_in": "r²SCAN+U (U = 1 eV on V)", "starting_structure": "a calculated one from the Alexandria database"}, "values": {"spontaneous_polarisation_μC_per_cm2": 20.5, "switching_barrier_upper_bound_meV_per_atom": 8.7, "polar_well_depth_upper_bound_meV_per_atom": null, "ideal_switching_field_upper_bound_MV_per_cm": null, "its_components_along_the_axes_μC_per_cm2": {"c": -20.4}, "quanta_between_branches_μC_per_cm2": {"c": 36.2}, "shifts_along_the_polarisation_Å": {"Zn": 0.08, "V": 0.08, "P": 0.02, "O1": 0.01, "O2": -0.11, "O3": -0.08, "O4": 0.09, "O5": 0.08}, "reference_band_gap_eV": 1.05, "reference_energy_above_the_crystal_meV_per_atom": null, "reference_structure": {"space_group": "Fddd", "origin_choice": 2, "cell": {"a": 7.104, "b": 10.951, "c": 16.162}, "sites": [["Zn", "8a", 0.125, 0.125, 0.125], ["V", "16d", 0.5, 0.5, 0.5], ["P", "16g", 0.125, 0.125, 0.3342], ["O", "16g", 0.125, 0.125, 0.5421], ["O", "32h", 0.0461, 0.3633, 0.5283], ["O", "32h", 0.0952, 0.0112, 0.8591]]}}, "ground_state": {"method": "r²SCAN+U", "program": "dft", "energy_above_hull_meV_per_atom": 54, "magnetic_order": "ferromagnetic", "kind_of_order_is_decided_in_this_method": false}, "notes_on_the_results": {"notes": ["Relaxed with its symmetry held, the reference came out 8.7 meV per atom above the crystal. It is given with its own axes, origin and order of sites.", "The shifts of the crystal's sites run from the reference to the crystal, and are measured from the mean of the O atoms. The largest shift in any direction is 0.25 Å, of V.", "The ideal field, which is too unsure to be given as a value, came out as 10.2 MV/cm, from the path's steepest slope of the energy against the polarisation, with the whole crystal turning over at once. Real crystals switch at far lower fields, by moving the walls between domains, if they don't break down first.", "The path has a gap at every point that was calculated.", "With a U this crystal's electrons have several states, which weren't searched again in the reference. That could therefore lie lower, so its energy, the well's depth and the field aren't given as values. Where a reference slides back into the crystal, it is relaxed again from a symmetric filling of the orbitals, which can leave it tens of meV per atom too high.", "The remaining notes are on the crystal's structure and ground state.", "The magnetic order is undecided, since the lowest states are too close to rank with confidence."]}, "run_times": {"this_property": ["r²SCAN+U relaxation (30 atoms, 32 k-points, spin-polarised, 7 steps): 40 s on 16 vCPUs (Intel Xeon).", "r²SCAN+U single point (30 atoms, 135 k-points, spin-polarised): 23 s on 16 vCPUs (Intel Xeon).", "r²SCAN+U single point with band energies, 3 runs (30 atoms, 135 k-points, spin-polarised): from 37 s (bands at 6 k-points) to 89 s (bands at 65 k-points) on 16 vCPUs, summing to 3.3 min.", "r²SCAN+U single point with Berry-phase polarisation, 6 runs (30 atoms, 4×4×4 k-mesh, spin-polarised): 17 to 26 s each on 16 vCPUs, summing to 2.1 min.", "Together these used 1.7 vCPU-hours."]}}